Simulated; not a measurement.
{"formula": "LiGaRh4O8", "space_group": "F-43m", "property": "Seebeck coefficient against doping and temperature", "of": {"carriers": "electrons"}, "method": {"name": "Boltzmann equation at a constant relaxation time, on r²SCAN's bands with spin–orbit coupling", "program": "The DFT code and BoltzTraP2 26.3.1", "known_error": "In our only tests with gaps over 1 eV in r²SCAN, on three oxides and TiCoSb, whose gaps reach 2.2 eV, it fell short of all 14 measured coefficients, typically by a third."}, "notes": ["BoltzTraP2 interpolated the bands from 59 k-points that symmetry leaves distinct, and misses further points near the edges by about 1 meV.", "Each mass is that of one parabolic band with as many electrons and the same conductivity or Seebeck coefficient. Those are of the electrons alone, and count the undoped crystal's own among them.", "While one sign of carrier conducts, the coefficient depends on how the relaxation time changes with energy, and not on its length. The second set of values has scattering in proportion to the density of states, which in doped crystals missed measurements by more, nearly always falling short, and sometimes had the wrong sign.", "The highest power factor is sought among the dopings of 10¹⁷ to 10²¹ per cm³ that give the coefficient the carriers' own sign, and leave the Fermi level within 0.5 eV of the gap.", "Doping only moves the Fermi level in the static crystal's bands, which is crude at 10²¹ per cm³. Phonon drag and polarons are left out, and whether the crystal can be so doped or so heated isn't calculated.", "The remaining notes are on the crystal's structure and ground state.", "In our tests on compounds of Rh, Ir, Pd, Pt or Au with oxygen or a halogen, the gap in r²SCAN was typically 30 to 50% narrower than HSE06's, which may itself be too wide."], "caution": "Some of these results are doubtful; see the notes after them.", "structure": {"cell": {"a": 8.472}, "sites": [["Li", "4a", 0, 0, 0], ["Ga", "4c", 0.25, 0.25, 0.25], ["Rh", "16e", 0.6269, 0.6269, 0.6269], ["O", "16e", 0.3792, 0.3792, 0.3792], ["O", "16e", 0.8637, 0.8637, 0.8637]], "relaxed_in": "r²SCAN", "starting_structure": "a calculated one from the Materials Cloud three-dimensional crystals database, as copied in the data set Massive Atomic Diversity"}, "values": {"net_doping_per_cm3": [1e+18, 1e+19, 1e+20, 1e+21], "seebeck_coefficient_microvolt_per_K": {"300 K": [-515, -319, -140, -38], "600 K": [-608, -410, -220, -75], "900 K": [-637, -465, -272, -109]}, "seebeck_coefficient_with_scattering_by_density_of_states_microvolt_per_K": {"300 K": [-462, -268, -100, -11], "600 K": [-552, -354, -167, -27], "900 K": [-587, -404, -212, -50]}, "conductivity_over_relaxation_time_1e18_per_ohm_m_s": {"300 K": [0.048, 0.48, 4.6, 38], "600 K": [0.045, 0.45, 4.4, 36], "900 K": [0.049, 0.41, 4.0, 34]}, "undoped_seebeck_coefficient_microvolt_per_K": {"900 K": -661}, "undoped_seebeck_coefficient_with_scattering_by_density_of_states_microvolt_per_K": {"900 K": -662}, "undoped_conductivity_over_relaxation_time_1e18_per_ohm_m_s": {"900 K": 0.021}, "undoped_carriers_of_each_sign_per_cm3": {"900 K": 4.8e+17}, "fermi_level_above_the_conduction_band_bottom_eV": {"300 K": [-0.09, -0.03, 0.05, 0.27], "600 K": [-0.24, -0.12, 0.02, 0.25], "900 K": [-0.39, -0.23, -0.04, 0.23]}, "conductivity_mass_in_electron_masses": {"300 K": [0.59, 0.59, 0.61, 0.75], "600 K": [0.63, 0.63, 0.65, 0.79], "900 K": [0.69, 0.69, 0.7, 0.84]}, "seebeck_mass_in_electron_masses": {"300 K": [1.2, 1.2, 1.2, 1.3], "600 K": [1.2, 1.2, 1.2, 1.3], "900 K": [1.2, 1.2, 1.3, 1.3]}, "highest_power_factor_over_relaxation_time_1e10_W_per_m_K2_s": {"300 K": 9.2, "600 K": 24, "900 K": 42}, "doping_at_that_power_factor_per_cm3": {"300 K": 1e+20, "600 K": 3e+20, "900 K": 5e+20}, "seebeck_coefficient_at_that_power_factor_microvolt_per_K": {"300 K": -133, "600 K": -142, "900 K": -146}, "gap_of_these_bands_eV": 1.2}, "ground_state": {"method": "r²SCAN", "program": "dft", "energy_above_hull_meV_per_atom": 11, "magnetic_order": "none"}, "notes_on_the_results": {"notes": ["The undoped crystal's own electrons and holes change the coefficient by 10 μV/K or more up to 10¹⁸ per cm³ at 900 K, and the second set's often at heavier doping and lower temperature too. Those values hang on the gap, and on giving electrons and holes the same relaxation time. r²SCAN usually makes a gap too narrow. HSE06 gives these bands a gap of 2.67 eV.", "The bands have a gap of 1.20 eV, against a gap of 1.22 eV without spin–orbit coupling.", "Within 0.3 eV of their bottom, the conduction bands have minima at X (3 valleys). Valleys with a barrier of under 15 meV between them count as one.", "The undoped values hang on the gap, and the coefficient above all on the assumption that electrons and holes have the same relaxation time. At 300 and 600 K the gap is too wide for the sums to give them."]}, "run_times": {"this_property": ["r²SCAN+SOC single point with band energies, 3 runs (14 atoms, 4×4×4 k-mesh): from 9 s (bands at 16 k-points) to 27 s (bands at 43 k-points) on 16 vCPUs (Intel Xeon), summing to 54 s.", "BoltzTraP2, band interpolation and Boltzmann transport (14 atoms, 28 bands, 59 irreducible k-points): 8 s on 4 vCPUs (AMD EPYC).", "BoltzTraP2, band interpolation and search for valleys (14 atoms, 28 bands, 59 irreducible k-points): 3 s on 4 vCPUs (Intel Xeon).", "Together these used 15 vCPU-minutes."]}}